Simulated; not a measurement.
{"formula": "Na4Sc3VSe8", "space_group": "R-3m", "property": "effective masses", "method": {"name": "r²SCAN without spin–orbit coupling or phonons, as the bare bands' conductivity masses, averaged over each edge's carriers at 300 K", "program": "The DFT code and BoltzTraP2 26.3.1"}, "notes": ["A carrier's mass is the harmonic mean over directions.", "The distance to the next band is the least at one k-point, among the states within 0.1 eV of the edge.", "The masses are averaged over magnetic domains.", "The moments are held in their order, which a real crystal may have lost at 300 K. Another order, even of nearly the same energy, can halve or double a heavy mass.", "The calculated cell is nearly 8 copies of a smaller one. That folds the bands, so the next band can be the same one, brought from another wavevector.", "The remaining notes are on the crystal's structure and ground state.", "r²SCAN can choose the wrong magnetic order, or give one to a crystal that really has none."], "caution": "Some of these results are doubtful; see the notes after them.", "structure": {"cell": {"a": 7.768, "c": 20.652}, "sites": [["Na", "3a", 0, 0, 0], ["Na", "9e", 0.5, 0, 0], ["Sc", "9d", 0.5, 0, 0.5], ["V", "3b", 0, 0, 0.5], ["Se", "6c", 0, 0, 0.2403], ["Se", "18h", 0.1622, 0.8378, 0.5719]], "relaxed_in": "r²SCAN", "starting_structure": "a calculated one from the Alexandria database"}, "values": {"electron_mass_mₑ": 3.6, "electron_masses_by_direction_mₑ": {"in the ab plane": 2.5, "along c": 44}, "electron_density_of_states_mass_mₑ": 3.5, "effective_density_of_conduction_states_at_300_K_per_cm3": 1.7e+20, "distance_to_the_next_conduction_band_of_its_spin_eV": 0.93, "hole_mass_mₑ": 1.1, "hole_masses_by_direction_mₑ": {"in the ab plane": 0.78, "along c": 10}, "hole_density_of_states_mass_mₑ": 2.9, "effective_density_of_valence_states_at_300_K_per_cm3": 1.2e+20, "distance_to_the_next_valence_band_of_its_spin_eV": 0.0}, "ground_state": {"method": "r²SCAN", "program": "dft", "energy_above_hull_meV_per_atom": 11, "magnetic_order": "antiferromagnetic"}, "notes_on_the_results": {"notes": ["The gap of these bands, 0.61 eV, is well under HSE06's, 1.51, but HSE06 can overstate the gaps of such compounds, so either may be the nearer.", "The remaining notes are on the crystal's structure and ground state.", "Without a U, the gap in r²SCAN of a compound with moments on an open d shell can be several times too narrow."], "on_the_method": {"known_error": "We have no test on magnets or on bands as narrow as its electrons', whose masses depend strongly on the functional, and whose real carriers often hop as small polarons."}}, "run_times": {"this_property": ["r²SCAN single point with band energies, 7 runs (32 atoms, 60 k-points, spin-polarised): from 74 s (bands at 1 k-point) to 7.2 min (bands at 320 k-points) on 16 vCPUs (Intel Xeon), summing to 33 min.", "BoltzTraP2, band interpolation and Boltzmann transport (32 atoms, 12 bands, 658 irreducible k-points): 10 s on 4 vCPUs (AMD EPYC).", "Together these used 8.9 vCPU-hours."]}}